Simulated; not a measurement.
{"formula": "Tl5S2I", "space_group": "I4/mcm", "property": "orbital make-up of the electronic states", "method": {"name": "r²SCAN+rVV10, with Löwdin's projections of the states", "program": "our DFT code", "known_error": "In our tests on 61 crystals, our DFT code and VASP agreed within 0.05 eV on a centre and 1 point on a share nine times in ten, but another choice of orbitals often changes a share by 10 to 60% of itself, and typically moves a centre by 0.1 eV, or by 0.3 for an early metal's d and 0.7 for a metal's p."}, "notes": ["Our DFT code projects the states on free atoms' orbitals, made orthogonal by Löwdin's method, and our own script averages over energy, so counts and shares are approximate.", "A shell's centre is the mean energy of the middle 80% of its filled states, over all its element's atoms, and its marks are the means around their 10% and 90% points. Its count includes its share of the bonds, so a formally empty shell has one too.", "Energies are from the valence-band top, and states are counted down to −17 eV. A shell may have gaps between its marks, so its centre is a mean and needn't be a level. Weight in a distant band can pull a mark far out, and the centre too.", "The shares of the highest filled and the lowest empty state are means over any states that are degenerate with them. Those within 0.3 eV can differ, since a flatter band nearby can outweigh that state.", "The rest of the states lies in shells that aren't named, such as most elements' outer s, or in no orbital, as between the atoms.", "These states are calculated without spin–orbit coupling, which would split I 5p and Tl 6p.", "The remaining notes are on the crystal's structure and ground state.", "Without spin–orbit coupling, a narrow gap in r²SCAN+rVV10 of a compound of Sb, Te, Hg or Tl can be too wide as well as too narrow.", "With spin–orbit coupling a gap in r²SCAN+rVV10 is usually too narrow, so it needn't be nearer the real one than the gap without."], "values": {"filled_shells": {"Tl 6s": {"electrons_per_atom": 1.8, "centre_eV": -4.81, "lower_mark_eV": -6.6, "upper_mark_eV": -1.1}, "Tl 6p": {"electrons_per_atom": 1.1, "centre_eV": null, "lower_mark_eV": null, "upper_mark_eV": -1.1}, "S 3p": {"electrons_per_atom": 4.6, "centre_eV": -2.02, "lower_mark_eV": -5.2, "upper_mark_eV": -0.7}, "I 5p": {"electrons_per_atom": 5.1, "centre_eV": -2.76, "lower_mark_eV": -5.0, "upper_mark_eV": -1.4}}, "shares_within_0.3_eV_of_the_valence_band_top_percent": {"S 3p": 51, "Tl 6s": 30, "Tl 6p": 10, "I 5p": 7, "the rest": 2}, "shares_within_0.3_eV_of_the_conduction_band_bottom_percent": {"Tl 6p": 74, "S 3p": 5, "Tl 6s": 5, "I 5p": 1, "the rest": 16}, "shares_of_the_highest_filled_state_percent": {"S 3p": 44, "Tl 6s": 34, "I 5p": 12, "Tl 6p": 9, "the rest": 1}, "shares_of_the_lowest_empty_state_percent": {"Tl 6p": 82, "the rest": 18}}, "structure": {"cell": {"a": 8.456, "c": 13.659}, "sites": [["Tl", "4c", 0, 0, 0], ["Tl", "16l", 0.1433, 0.6433, 0.1342], ["S", "8h", 0.3365, 0.8365, 0], ["I", "4a", 0, 0, 0.25]], "relaxed_in": "r²SCAN+rVV10", "starting_structure": "a calculated one, made by putting other elements into a structure from the Materials Project or the Crystallography Open Database and relaxing it with the learned potential PET-OMat"}, "ground_state": {"method": "r²SCAN+rVV10", "program": "our DFT code", "energy_above_hull_meV_per_atom": 18, "magnetic_order": "none"}, "notes_on_the_results": {"notes": ["Part of Tl 6p lies far down, among the s bands, which pull its lower mark down to −12.4 eV, and can pull its centre too, which comes out at −4.40 eV, so neither is given as a value."]}, "run_times": {"this_property": ["Our DFT code, r²SCAN+rVV10 single point with density of states (16 atoms, 5×5×5 k-mesh, 8×8×8 k-mesh for the density of states): 39 s on 16 vCPUs (Intel Xeon)."]}}